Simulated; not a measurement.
{"material": "amorphous Dy₀.₈Al₀.₂O₁.₅ on monolayer MoS₂", "family": "amorphous insulators on monolayer channels", "design": {"channel": "MoS2", "host": "Dy", "guest": "Al", "share": 0.2, "nitrogen": 0}, "what": "one cell of amorphous Dy₀.₈Al₀.₂O₁.₅", "formula": "Al8Dy32O60", "method": "Quenched from the melt with the learned potential PET-MAD, which also gave the vibrations, and relaxed with its cell in r²SCAN (our DFT code). The gap with vibrations is from one snapshot, so its difference from the gap at rest is noisy. A gap is at Γ. It passes over one filled level for every 20 anions, and up to as many empty ones that are spread over fewer than ten atoms. The optical permittivity is from r²SCAN in VASP.", "check_against_measurements": {"summary": "This method failed its check, against 20 barriers for holes by photoemission on MoS₂ and WS₂ of one or more layers. A change of insulator was 1.31 eV off (root mean square), where 0.5 was allowed and predicting no change gives 1.28. The values were 1.0 eV off, and the worst, one each of TiO₂ and ZnO, 2.5 eV. Three changes of channel on silica were 0.95 eV off, against 0.57. Six conduction edges by internal photoemission were from 0.4 eV too low to 1.4 eV too high. These figures are from before hydrogen was tethered to the anions in the melt. The channel's gap, which the barrier for electrons subtracts, is unchecked, as are the density, the permittivity and the bonds.", "properties": {}}, "known_limit": "Where our DFT code holds a lanthanide's 4f shell in the core, it uses pslibrary's PAW files with an added f projector. That projector was set by agreement with VASP, so a repeat in VASP isn't wholly independent.", "caveats": ["The learned potential treated Dy as Y. DFT has Dy with its 4f shell in the core, so the edges leave out any 4f levels.", "By our own rule, a cell is partly crystallised if its cations' strongest Bragg peak is over half a perfect crystal's. Glassy ones have 0.15 to 0.4 of it, and some lie between.", "The hybrid's gaps of these glasses can miss those of real films by about 2 eV either way. Silica's is 9.9 eV against a measured 8.9 (Afanas'ev and Stesmans, 2000)."], "quench_ps": 14.1, "partly_crystallised": false, "density_g_cm3": 7.47, "optical_permittivity_zz": 3.666, "gap_ev": {"r2scan": 4.214, "hse06": 5.194, "dielectric_dependent_pbe0": 6.132, "dielectric_dependent_pbe0_with_vibrations": 5.944}, "cations": {"Al": {"anions_around": 4.125, "median_bond_angstrom": 1.777}, "Dy": {"anions_around": 6.375, "median_bond_angstrom": 2.3}}, "largest_force_left_ev_angstrom": 0.026, "structure_from_learned_potential": {"lattice_angstrom": [[11.352, 0.0, 0.0], [0.0, 11.352, 0.0], [0.0, 0.0, 11.352]], "sites_fractional": [["O", 0.1239, 0.8315, 0.7339], ["Dy", 0.7238, 0.4355, 0.656], ["Dy", 0.5096, 0.6308, 0.1498], ["Dy", 0.5976, 0.9266, 0.2125], ["O", 0.9025, 0.541, 0.6688], ["O", 0.4757, 0.8386, 0.5562], ["O", 0.3285, 0.4305, 0.8545], ["Dy", 0.1905, 0.6503, 0.6894], ["Al", 0.4033, 0.7975, 0.9052], ["Dy", 0.9825, 0.453, 0.8235], ["O", 0.0252, 0.2648, 0.8302], ["O", 0.2182, 0.9233, 0.5004], ["Dy", 0.2511, 0.805, 0.142], ["Dy", 0.1629, 0.9762, 0.8893], ["O", 0.5445, 0.3027, 0.2495], ["O", 0.4794, 0.1529, 0.6011], ["O", 0.0988, 0.0467, 0.6921], ["O", 0.3543, 0.5838, 0.5875], ["Dy", 0.2563, 0.547, 0.9917], ["O", 0.4421, 0.8193, 0.2174], ["Dy", 0.9471, 0.9682, 0.102], ["Al", 0.7603, 0.7312, 0.1661], ["O", 0.3039, 0.2444, 0.2526], ["O", 0.8512, 0.3424, 0.1615], ["O", 0.5393, 0.0695, 0.098], ["Dy", 0.5069, 0.3618, 0.8978], ["O", 0.7026, 0.0284, 0.9038], ["Dy", 0.5366, 0.2655, 0.4428], ["O", 0.3229, 0.9873, 0.7373], ["Dy", 0.4953, 0.692, 0.6686], ["O", 0.5457, 0.7996, 0.8369], ["O", 0.3561, 0.3705, 0.453], ["Dy", 0.6838, 0.5724, 0.39], ["O", 0.9517, 0.0201, 0.9094], ["O", 0.6708, 0.62, 0.5917], ["O", 0.1146, 0.5956, 0.8573], ["O", 0.1293, 0.624, 0.5065], ["Dy", 0.7109, 0.2144, 0.194], ["O", 0.1614, 0.2122, 0.4621], ["O", 0.1321, 0.4289, 0.3373], ["O", 0.8926, 0.6096, 0.4202], ["Dy", 0.2123, 0.2746, 0.9169], ["Dy", 0.9284, 0.9525, 0.6911], ["O", 0.9012, 0.3177, 0.5659], ["Dy", 0.1229, 0.0396, 0.3871], ["O", 0.6379, 0.779, 0.0808], ["Al", 0.3937, 0.1244, 0.7284], ["O", 0.2747, 0.2266, 0.7298], ["O", 0.1164, 0.6376, 0.1153], ["Al", 0.2047, 0.9385, 0.6509], ["O", 0.2414, 0.7327, 0.3252], ["O", 0.6719, 0.2457, 0.9994], ["Dy", 0.8385, 0.7116, 0.6062], ["O", 0.7933, 0.3803, 0.8386], ["O", 0.3729, 0.6955, 0.0247], ["O", 0.7546, 0.902, 0.5779], ["O", 0.5265, 0.0017, 0.3761], ["O", 0.1274, 0.4014, 0.0258], ["O", 0.5688, 0.5009, 0.0077], ["Dy", 0.3164, 0.5643, 0.3896], ["O", 0.6655, 0.3994, 0.4719], ["O", 0.3395, 0.7146, 0.7906], ["O", 0.8276, 0.1262, 0.6887], ["O", 0.7401, 0.8023, 0.3027], ["O", 0.3608, 0.4917, 0.1824], ["Dy", 0.3411, 0.091, 0.1196], ["Dy", 0.05, 0.74, 0.3838], ["Dy", 0.0846, 0.2289, 0.6428], ["Dy", 0.5878, 0.9935, 0.5577], ["O", 0.0975, 0.8646, 0.0308], ["Al", 0.4063, 0.3428, 0.1808], ["Dy", 0.3452, 0.4008, 0.655], ["O", 0.8621, 0.7986, 0.0698], ["Al", 0.8371, 0.1796, 0.5406], ["O", 0.7115, 0.1441, 0.4547], ["Dy", 0.7142, 0.8414, 0.9096], ["O", 0.8624, 0.7866, 0.7937], ["O", 0.4856, 0.156, 0.8518], ["Al", 0.5884, 0.1141, 0.959], ["Dy", 0.3758, 0.8695, 0.3921], ["O", 0.3345, 0.9184, 0.9812], ["Dy", 0.7515, 0.4499, 0.0304], ["O", 0.1348, 0.426, 0.6571], ["O", 0.5363, 0.4129, 0.7119], ["O", 0.7246, 0.583, 0.1908], ["O", 0.7869, 0.0382, 0.2064], ["O", 0.3868, 0.2799, 0.0394], ["O", 0.9494, 0.0861, 0.4854], ["Dy", 0.8358, 0.9513, 0.3967], ["O", 0.0019, 0.9198, 0.2866], ["O", 0.9137, 0.543, 0.9965], ["O", 0.9636, 0.8381, 0.5203], ["Dy", 0.842, 0.1808, 0.8673], ["Dy", 0.0089, 0.4736, 0.5048], ["Al", 0.233, 0.3112, 0.372], ["O", 0.2565, 0.9814, 0.2547], ["Dy", 0.0012, 0.7136, 0.9563], ["O", 0.1859, 0.1162, 0.0131], ["O", 0.5029, 0.6109, 0.3493], ["Dy", 0.023, 0.4662, 0.1594]]}, "structure_after_r2scan": {"lattice_angstrom": [[11.14, 0.069, 0.051], [0.069, 11.728, 0.181], [0.051, 0.181, 10.852]], "sites_fractional": [["O", 0.1032, 0.8431, 0.7655], ["Dy", 0.7282, 0.4405, 0.653], ["Dy", 0.5072, 0.6378, 0.131], ["Dy", 0.6095, 0.9251, 0.1944], ["O", 0.9032, 0.544, 0.6541], ["O", 0.4909, 0.8317, 0.5616], ["O", 0.3291, 0.4352, 0.8586], ["Dy", 0.171, 0.681, 0.6592], ["Al", 0.3915, 0.8319, 0.8867], ["Dy", 0.9901, 0.4537, 0.8269], ["O", 0.0242, 0.2614, 0.84], ["O", 0.2302, 0.8668, 0.526], ["Dy", 0.2539, 0.8127, 0.1353], ["Dy", 0.1598, 0.0024, 0.8946], ["O", 0.5471, 0.3152, 0.2631], ["O", 0.4732, 0.1441, 0.5928], ["O", 0.1233, 0.0331, 0.6625], ["O", 0.3422, 0.5909, 0.5944], ["Dy", 0.2502, 0.5517, 0.9945], ["O", 0.4497, 0.8187, 0.1985], ["Dy", 0.9449, 0.9705, 0.103], ["Al", 0.7683, 0.7202, 0.1581], ["O", 0.3095, 0.2459, 0.2549], ["O", 0.8474, 0.346, 0.1709], ["O", 0.5343, 0.0852, 0.1245], ["Dy", 0.5085, 0.3572, 0.8885], ["O", 0.7073, 0.0274, 0.9499], ["Dy", 0.5387, 0.2929, 0.4737], ["O", 0.3382, 0.9924, 0.7571], ["Dy", 0.4892, 0.691, 0.6756], ["O", 0.5405, 0.8112, 0.8299], ["O", 0.3461, 0.3704, 0.4586], ["Dy", 0.6791, 0.5863, 0.3833], ["O", 0.9543, 0.0252, 0.8961], ["O", 0.6664, 0.6201, 0.5983], ["O", 0.1194, 0.602, 0.8371], ["O", 0.1246, 0.6069, 0.4844], ["Dy", 0.7135, 0.2169, 0.227], ["O", 0.1592, 0.1924, 0.459], ["O", 0.1307, 0.4154, 0.3319], ["O", 0.9206, 0.5775, 0.3378], ["Dy", 0.2096, 0.2809, 0.938], ["Dy", 0.9379, 0.9567, 0.6942], ["O", 0.9053, 0.3047, 0.5642], ["Dy", 0.129, 0.0089, 0.4291], ["O", 0.6442, 0.7731, 0.0703], ["Al", 0.3982, 0.1298, 0.7347], ["O", 0.2741, 0.2262, 0.7469], ["O", 0.1118, 0.6464, 0.1176], ["Al", 0.2347, 0.9087, 0.6783], ["O", 0.2463, 0.725, 0.3158], ["O", 0.6728, 0.2518, 0.008], ["Dy", 0.8296, 0.7192, 0.6231], ["O", 0.7972, 0.3816, 0.8381], ["O", 0.3606, 0.7092, 0.996], ["O", 0.7588, 0.9038, 0.5913], ["O", 0.5574, 0.9657, 0.3748], ["O", 0.1118, 0.4172, 0.0158], ["O", 0.5647, 0.506, 0.9831], ["Dy", 0.3049, 0.5552, 0.3793], ["O", 0.6853, 0.4166, 0.463], ["O", 0.3187, 0.777, 0.7525], ["O", 0.8154, 0.1237, 0.6964], ["O", 0.7525, 0.7806, 0.3053], ["O", 0.3612, 0.4907, 0.1746], ["Dy", 0.3362, 0.0913, 0.1438], ["Dy", 0.0461, 0.724, 0.3486], ["Dy", 0.0856, 0.2207, 0.6467], ["Dy", 0.5848, 0.9902, 0.5623], ["O", 0.0987, 0.8748, 0.0284], ["Al", 0.4114, 0.344, 0.1825], ["Dy", 0.3216, 0.4114, 0.66], ["O", 0.8686, 0.8043, 0.0693], ["Al", 0.833, 0.1747, 0.5411], ["O", 0.7046, 0.1663, 0.4477], ["Dy", 0.7114, 0.8525, 0.9036], ["O", 0.8637, 0.7863, 0.7991], ["O", 0.5014, 0.1578, 0.8526], ["Al", 0.5909, 0.1246, 0.9798], ["Dy", 0.3913, 0.8405, 0.3898], ["O", 0.3344, 0.9374, 0.9904], ["Dy", 0.7462, 0.4487, 0.0299], ["O", 0.1237, 0.4085, 0.65], ["O", 0.5317, 0.3825, 0.6801], ["O", 0.7082, 0.5822, 0.1795], ["O", 0.7894, 0.0364, 0.2185], ["O", 0.3923, 0.2801, 0.0381], ["O", 0.9384, 0.0667, 0.4971], ["Dy", 0.8355, 0.9355, 0.3965], ["O", 0.0104, 0.9166, 0.291], ["O", 0.9044, 0.5547, 0.9909], ["O", 0.9657, 0.809, 0.5146], ["Dy", 0.8402, 0.1865, 0.8743], ["Dy", 0.001, 0.4638, 0.4896], ["Al", 0.2284, 0.3003, 0.3756], ["O", 0.2691, 0.9723, 0.2838], ["Dy", 0.0097, 0.7275, 0.9422], ["O", 0.1716, 0.1234, 0.0383], ["O", 0.493, 0.6211, 0.3462], ["Dy", 0.002, 0.4782, 0.1704]]}, "run_times": ["r²SCAN and HSE06 on the channel in our DFT code, 2 runs (3 to 12 atoms): 8 to 30 s each on 16 vCPUs (AMD EPYC, Intel Xeon).", "melt, quench and vibrations of the glass with PET-MAD, 6 runs (100 atoms): 2,158 to 2,478 s each on 4 vCPUs (AMD EPYC).", "r²SCAN relaxation of the glass in our DFT code, 6 runs (100 atoms): 211 to 619 s each on 16 vCPUs (AMD EPYC).", "levels of the glass in our DFT code, once with HSE06 and twice with dielectric-dependent PBE0, 6 runs (100 atoms): 226 to 355 s each on 16 vCPUs (AMD EPYC, Intel Xeon).", "melt and quench of the film with PET-MAD, 16 runs (122 atoms): 1,691 to 2,180 s each on 4 vCPUs (AMD EPYC).", "relaxation of the sheet on the film with PET-MAD and D3, 16 runs (158 atoms): 403 to 738 s each on 4 vCPUs (AMD EPYC).", "r²SCAN+rVV10 relaxation of the stack in our DFT code, 15 runs (158 atoms): 76 to 154 s each on 16 vCPUs (AMD EPYC, Intel Xeon).", "r²SCAN+rVV10 relaxation of the stack in our DFT code, with no result as it stopped with an error, 2 runs: 87 to 173 s each on 16 vCPUs (AMD EPYC)."]}